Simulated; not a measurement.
{"series": "H replaced by X (18.3 per nm², or 1 for each (1×1) cell of the unreconstructed face), on diamond(111), with one H on each top C atom", "what_changes": "the halogen X", "about": "These values are gathered from the members' own records, and the series may have further members that aren't given here. A pair of members is compared in the methods that have both. The methods disagree on it if two put it in opposite orders, each by more than any stated margin, and it's otherwise too close to tell if one is within that margin. Signs are counted likewise. A percentage is null where the mean size is within the margin. Agreement between methods doesn't show that they're right.", "quantities": [{"quantity": "the mean energy of H(surface) + HX(g) → X(surface) + H₂(g), in eV"}, {"quantity": "the rise of the vacuum level over the slab's inside, in eV", "methods_and_checks": [{"for": ["F"], "about": "r²SCAN+rVV10, on the lowest structures that a search on learned potentials and DFT's relaxations found. A mean or a change counts from the starting surface. RPBE, rev-vdW-DF2 and HSE06 are single points on the r²SCAN+rVV10 structures and lattice, and of those only rev-vdW-DF2 has dispersion. The cell keeps the untreated lattice, so a modified layer can be strained. Energies have no zero-point, thermal or spin–orbit terms, and none is a barrier. Against measurements, r²SCAN+rVV10 overbound atoms on metals by a mean 12% of their bonds (28% for halogens), where RPBE erred by 5%, and its shifts of levels were off by 38%. Both missed our marks. No binding energy was checked on a semiconductor."}, {"for": ["Cl", "Br"], "about": "r²SCAN+rVV10, on the lowest structures that a search on learned potentials and DFT's relaxations found. A mean or a change counts from the starting surface. RPBE, rev-vdW-DF2 and HSE06 are single points on the r²SCAN+rVV10 structures and lattice, and of those only rev-vdW-DF2 has dispersion. The cell keeps the untreated lattice, so a modified layer can be strained. Energies have no zero-point, thermal or spin–orbit terms, and none is a barrier. Against measurements, r²SCAN+rVV10 overbound atoms on metals by a mean 12% of their bonds (28% for halogens), where RPBE erred by 5%, and its shifts of levels were off by 38%. Both missed our marks. No binding energy was checked on a semiconductor. A rebuilt layer's shift of levels depends on the structure that its search ended in, which all the methods share. In 76 such layers a second search moved it by a mean 22% (0.24 eV) in r²SCAN+rVV10, and by up to 2 eV, with a change of sign. It moved 78 plain overlayers' shifts by a mean 4%, and seven of those by 0.05 to 0.5 eV."}]}, {"quantity": "the energy to take off CX(g), in eV", "methods_and_checks": ["r²SCAN+rVV10. Each value is one local removal from the lowest structure that a search found, with ligands from within 5 Å. What stays behind was only relaxed, so a value is an upper bound, and can jump by several eV between members with the atom that was within reach and how well its hole heals. All the methods share those structures, so their agreement doesn't make such a jump a trend in etching. None has been checked against a measurement. RPBE, rev-vdW-DF2 and HSE06 are single points on the r²SCAN+rVV10 structures and lattice, and of those only rev-vdW-DF2 has dispersion. The cell keeps the untreated lattice, so a modified layer can be strained. Energies have no zero-point, thermal or spin–orbit terms, and none is a barrier."], "agreement": {"margin": 0.03, "all methods": {"on_each_pair's_order": {"agree": 1, "disagree": 0}}, "RPBE against r²SCAN+rVV10": {"on_each_pair's_order": {"agree": 1, "disagree": 0}, "mean_difference": -1.13, "mean_absolute_difference_as_percent_of_the_mean_size": 11.3}, "rev-vdW-DF2 against r²SCAN+rVV10": {"on_each_pair's_order": {"agree": 1, "disagree": 0}, "mean_difference": -0.07, "mean_absolute_difference_as_percent_of_the_mean_size": 1.2}, "HSE06 against r²SCAN+rVV10": {"on_each_pair's_order": {"agree": 1, "disagree": 0}, "mean_difference": 0.11, "mean_absolute_difference_as_percent_of_the_mean_size": 1.1}}}, {"quantity": "the energy to take off CX₂(g), in eV", "methods_and_checks": ["r²SCAN+rVV10. Each value is one local removal from the lowest structure that a search found, with ligands from within 5 Å. What stays behind was only relaxed, so a value is an upper bound, and can jump by several eV between members with the atom that was within reach and how well its hole heals. All the methods share those structures, so their agreement doesn't make such a jump a trend in etching. None has been checked against a measurement. RPBE, rev-vdW-DF2 and HSE06 are single points on the r²SCAN+rVV10 structures and lattice, and of those only rev-vdW-DF2 has dispersion. The cell keeps the untreated lattice, so a modified layer can be strained. Energies have no zero-point, thermal or spin–orbit terms, and none is a barrier."]}, {"quantity": "the energy to take off CX₄(g), in eV", "methods_and_checks": ["r²SCAN+rVV10. Each value is one local removal from the lowest structure that a search found, with ligands from within 5 Å. What stays behind was only relaxed, so a value is an upper bound, and can jump by several eV between members with the atom that was within reach and how well its hole heals. All the methods share those structures, so their agreement doesn't make such a jump a trend in etching. None has been checked against a measurement. RPBE, rev-vdW-DF2 and HSE06 are single points on the r²SCAN+rVV10 structures and lattice, and of those only rev-vdW-DF2 has dispersion. The cell keeps the untreated lattice, so a modified layer can be strained. Energies have no zero-point, thermal or spin–orbit terms, and none is a barrier."]}]}